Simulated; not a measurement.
{"formula": "SrNiZn2Ga", "space_group": "Imm2", "property": "relaxed structure and formation energy", "method": {"name": "r²SCAN", "program": "dft", "known_error": "On alloys and other crystals with few anions or none in our tests, it missed measured formation enthalpies by 0.05 eV per atom and volumes by 1.5% on average. Its competing phases and elements may have used any of our builds. Put on one zero, their energies agreed within 0.13 meV per atom in nine of ten, but about one magnetic run in fifty ended in another state."}, "notes": ["A learned potential took the relaxation's first steps, and DFT finished it. No distortion of lower symmetry was looked for, except any that an order of spins or orbitals brings, so the crystal may be unstable against one.", "The hull is built from a list of measured and predicted phases of these elements, in the same method. Most of those were relaxed by a learned potential and then loosely by DFT, which in a few left the potential's cell as it was.", "In our tests the cohesive energies of 22 transition metals missed by 0.4 eV per atom on average, and a compound carries its elements' errors in proportion.", "The states at the Fermi level are averaged over about 0.1 eV.", "A label such as Zn1 counts that element's sites, in the structure's order.", "Our list of phases has no other structure of this formula, so none was compared."], "structure": {"cell": {"a": 4.297, "b": 4.323, "c": 10.2}, "sites": [["Sr", "2a", 0, 0, 0], ["Ni", "2b", 0, 0.5, 0.2449], ["Zn", "2a", 0, 0, 0.3677], ["Zn", "2b", 0, 0.5, 0.7506], ["Ga", "2a", 0, 0, 0.6331]], "relaxed_in": "r²SCAN", "before_relaxation": {"source": "a calculated one from the Alexandria database", "space_group": "Imm2", "cell": {"a": 4.336, "b": 4.406, "c": 10.267}, "sites": [["Sr", "2a", 0, 0, 0], ["Ni", "2b", 0, 0.5, 0.2464], ["Zn", "2a", 0, 0, 0.3694], ["Zn", "2b", 0, 0.5, 0.7498], ["Ga", "2a", 0, 0, 0.6325]]}}, "values": {"formation_energy_eV_per_atom": -0.261, "energy_above_hull_meV_per_atom": 104, "cohesive_energy_eV_per_atom": 2.71, "band_gap_eV": 0.0, "states_at_fermi_level_per_eV_per_atom": 0.44, "unenhanced_sommerfeld_coefficient_mJ_per_K2_per_mol_of_atoms": 1.04, "density_g_per_cm3": 6.08, "volume_Å3_per_atom": 18.95, "magnetic_order": "none", "dimensions_of_bonding": 3, "is_polar": true, "nearest_neighbours_Å": {"Ni–Ga": 2.43, "Zn–Zn": 2.46, "Sr–Ni": 3.3}, "neighbours": {"Sr": "4 Ni (2 at 3.30 and 2 at 3.37 Å), 8 Zn (4 at 3.33 and 4 at 3.34 Å) and 4 Ga at 3.34 Å", "Ni": "2 Ga at 2.43 Å, 2 Zn at 2.50 Å and 4 Sr (2 at 3.30 and 2 at 3.37 Å) [4 more Zn at 3.05 Å]", "Zn1": "2 Zn at 2.46 Å, 2 Ni at 2.50 Å, 1 Ga at 2.71 Å and 4 Sr at 3.33 Å", "Zn2": "2 Zn at 2.46 Å, 2 Ga at 2.47 Å, 4 Ni at 3.05 Å and 4 Sr at 3.34 Å", "Ga": "2 Ni at 2.43 Å, 3 Zn (2 at 2.47 and 1 at 2.71 Å) and 4 Sr at 3.34 Å"}, "lowest_mixture_of_other_formulas": [{"formula": "SrNi2Zn3", "space_group": "Cmcm", "share_of_atoms": 0.45, "formation_energy_eV_per_atom": -0.267, "structure_is_from": "OQMD"}, {"formula": "SrGa2", "space_group": "P6/mmm", "share_of_atoms": 0.3, "formation_energy_eV_per_atom": -0.602, "structure_is_from": "the Materials Project"}, {"formula": "SrZn5", "space_group": "Pnma", "share_of_atoms": 0.15, "formation_energy_eV_per_atom": -0.26, "structure_is_from": "the Materials Project"}, {"formula": "NiZn", "space_group": "P4/mmm", "share_of_atoms": 0.1, "formation_energy_eV_per_atom": -0.254, "structure_is_from": "the Materials Project"}], "energy_above_that_mixture_meV_per_atom": 104}, "notes_on_the_results": {"notes": ["The formation energy is relative to fcc Sr (ferromagnetic in r²SCAN, unlike the real metal; the moments lower that metal by about 8 meV per Sr atom), ferromagnetic fcc Ni, hcp Zn and α-Ga.", "No lower state came from starting with parallel or opposed spins."]}, "run_times": {"relaxation_and_ground_state": ["The learned potential PET-OMat, first guess at the structure, which DFT may not use (5 atoms): 10 s on 4 vCPUs (AMD EPYC).", "r²SCAN single point, 9 runs: from 14 s (5 atoms, 320 k-points, light settings) to 34 s (10 atoms, 160 k-points, spin-polarised, light settings) on 4 vCPUs (Intel Xeon), summing to 3.1 min.", "r²SCAN single point, 3 runs (10 atoms, spin-polarised, light settings): from 15 s (216 k-points) to 18 s (256 k-points) on 16 vCPUs (Intel Xeon), summing to 50 s.", "r²SCAN relaxation (5 atoms, 432 k-points, 5 steps): 30 s on 4 vCPUs (Intel Xeon).", "r²SCAN relaxation (5 atoms, 960 k-points, 5 steps): 18 s on 16 vCPUs (Intel Xeon).", "r²SCAN single point with band energies (5 atoms, 480 k-points, bands at 348 k-points): 38 s on 4 vCPUs (Intel Xeon).", "Together these used 36 vCPU-minutes."]}}